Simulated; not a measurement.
{"formula": "BaMgAu2Al2", "space_group": "P-3m1", "property": "optical response and colour of a metal", "method": {"name": "r²SCAN", "program": "dft", "known_error": "In our tests on 21 metals, its reflectance near 633 nm missed the measured one by 4 percentage points in the median, but by 19 to 28 in copper, TiN and AuAl₂, and in an earlier test by 38 in VN."}, "notes": ["The spectrum is that of independent particles, without local fields or spin–orbit coupling. The free electrons' damping isn't calculated, but taken as 0.1 eV. The transitions between bands are smeared by 0.1 eV, and their lifetimes, which would smooth peaks and dips, are left out.", "A reflectance is a flat surface's at normal incidence, and the colour is that of its mirror reflection in daylight. They and ε are means over polarisations. The film is free-standing and has that mean ε, and the sunlight is AM1.5G. The sphere is far smaller than the wavelength, and a value for a range is a mean over photon energy. The dip is the lowest clear local minimum from 390 to 750 nm, and its place is only rough.", "r²SCAN puts the filled d bands of Au too high, so any transitions from them begin too low, in a true metal by some tenths of an eV.", "The lowest plasmon is taken as the first energy at which ε₁ rises through zero with an ε₂ under 2, or under 5 if that zero is sharp. The strongest peak of energy loss can lie far higher. Over 8 eV ε₁ often grazes zero, so the plasmon can be many eV wide, and another zero could have counted. Its energy hasn't been tested against measurement."], "structure": {"cell": {"a": 4.496, "c": 7.949}, "sites": [["Ba", "1a", 0, 0, 0], ["Mg", "1b", 0, 0, 0.5], ["Au", "2d", "1/3", "2/3", 0.3235], ["Al", "2d", "1/3", "2/3", 0.6739]], "relaxed_in": "r²SCAN", "starting_structure": "a calculated one from the Alexandria database"}, "values": {"unscreened_plasma_energy_of_free_electrons_eV": 5.03, "least_unscreened_plasma_energy_over_polarisations_eV": 1.1, "polarisation_of_plasmon_and_onset": "across c", "lowest_plasmon_eV": 8.22, "interband_onset_eV": null, "reflectance_percent": {"450 nm": 51, "550 nm": 49, "633 nm": 55, "650 nm": 58}, "permittivity_at_633_nm": {"ε1": -2.0, "ε2": 15}, "dip_in_reflectance": {"wavelength_nm": 550, "reflectance_percent": 49}, "interband_ε2": {"0.5 eV": 15, "0.75 eV": 26, "1 eV": 25, "1.25 eV": 14, "1.5 eV": 18, "2 eV": 14, "3 eV": 15, "5 eV": 4.5}, "plasmonic_quality_−ε1/ε2_at_633_nm": 0.14, "colour_CIELAB": {"L*": 76, "a*": 4, "b*": -2, "C*": 4}, "sunlight_absorbed_by_an_opaque_piece_percent": 39, "daylight_through_a_10_nm_film_percent": 29, "width_of_hyperbolic_range_eV": 0.43, "absorption_of_a_small_sphere_in_water_um2_per_um3": {"400 to 700 nm": 18, "700 to 1350 nm": 4.4}, "mean_interband_ε2_from_800_to_2500_nm": 20}, "ground_state": {"method": "r²SCAN", "program": "dft", "energy_above_hull_meV_per_atom": 0, "magnetic_order": "none"}, "notes_on_the_results": {"notes": ["The free electrons' plasma energy is 5.03 eV (6.1 across c and 1.1 along c). The plasmon is given for light polarised across c, where the crystal conducts best. With the transitions between bands, the lowest plasmon lies at 8.22 eV, where that polarisation's ε₁ rises through zero and ε₂, with the free electrons' part, is 1.6.", "Up to 8 eV, the mean ε₂ of the transitions between bands has local peaks of 28 at 0.9 eV and 18 at 1.6 eV. For light polarised across c, the ε₂ of the transitions between bands is already over 1 at 0.3 eV, the lowest energy that is looked at, so no onset is given. A clear window, in which it stays under 1 just above the plasmon, is looked for only where the plasmon lies under 5 eV.", "At 633 nm, by axis, ε is −4.6 + 9.4i across c and 3.2 + 26i along c.", "The absorption of a small sphere of it in water has no strong, clear peak between 0.5 and 5 eV, but rises to 99 μm² per μm³ by 5 eV. The sphere's plasmon needs ε₁ near −3.5 and a small ε₂.", "From 0.3 eV, the lowest energy that is looked at, to 0.73 eV the crystal is hyperbolic: ε₁ is negative for one polarisation and positive for another, and in both larger in size than ε₂. The loss matters least at 0.44 eV, where ε is −165 + 63i across c and 20 + 7.6i along c. Its upper end is set by the negative ε₁, and just beyond it ε is −41 + 42i across c. The next widest such range is from 1.00 to 1.42 eV."]}, "run_times": {"this_property": ["r²SCAN single point with independent-particle optics (6 atoms, 450 k-points, 45 empty bands, k·p interpolation between the k-points): 5.0 min on 4 vCPUs (AMD EPYC)."]}}